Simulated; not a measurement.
{"formula": "InSiTe3", "space_group": "C2/m", "property": "phonon spectrum", "method": {"name": "harmonic phonons by finite displacements in r²SCAN+rVV10", "program": "The DFT code for the forces and phonopy 4.13 for the dynamical matrices, with our own scripts for the force constants, their interpolation and the sums", "known_error": "In our tests of r²SCAN on insulators without moments, the highest optical frequency at Γ, without any longitudinal shift, was typically 1.3% from the measured one (91 crystals) and the entropy at 298 K 1.2% (62), with nine in ten within about 6 and 4%, but one soft polar mode was 30% too low. Those tests had phonopy's usual interpolation, and not this one, which hasn't been tested against measurement. It's least sure for the softest sound waves, which it can make too stiff or too soft, and so for the displacements, above all in layers, chains or molecules."}, "notes": ["The force constants are from frozen waves at 6 distinct wavevectors, on a superlattice that is at least 14 Å across. One further wave was calculated apart, and the interpolation doesn't use it.", "The LO–TO splitting is from Born charges and ε∞ found by perturbation theory with r²SCAN.", "The sums over the modes are given whether or not the crystal survives to each temperature, and leave out anharmonicity and thermal expansion.", "An instability between the calculated wavevectors could be missed, as could a weak one to a uniform strain.", "The Debye temperature is that of a Debye spectrum with the same mean frequency, and can lie far from the usual one, which rests on the sound waves.", "Wavevectors q are in the reciprocal axes of the conventional cell. After ≡ comes the shortest equivalent one.", "The values leave out spin–orbit coupling.", "The remaining notes are on the crystal's structure and ground state.", "Without spin–orbit coupling, a narrow gap in r²SCAN+rVV10 of a compound of Sb, Te, Hg or Tl can be too wide as well as too narrow.", "With spin–orbit coupling a gap in r²SCAN+rVV10 is usually too narrow, so it needn't be nearer the real one than the gap without."], "structure": {"cell": {"a": 7.067, "b": 12.245, "c": 7.675, "beta": 107.58}, "sites": [["In", "4g", 0, 0.1669, 0], ["Si", "4i", 0.4477, 0, 0.8418], ["Te", "4i", 0.2461, 0, 0.2591], ["Te", "8j", 0.2449, 0.1696, 0.7413]], "relaxed_in": "r²SCAN+rVV10", "starting_structure": "a calculated one from the Alexandria database"}, "values": {"has_imaginary_modes": false, "highest_frequency_cm-1": 486, "optical_frequencies_at_gamma_cm-1": [40, 54, 54, 75, 75, 79, 81, 81, 92, 94, 97, 105, 107, 113, 114, 114, 117, 126, 126, 146, 156, 245, 355, 356, 360, 360, 484], "frequencies_at_zone_boundary_cm-1": {"q = (0, 0, 1/2)": [16, 17, 34, 40, 52, 53, 75, 77, 80, 80, 80, 93, 94, 97, 105, 107, 111, 112, 115, 117, 125, 127, 146, 161, 246, 356, 356, 360, 360, 483], "q = (1, 0, 1/2) ≡ (0, 1, 1/2)": [34, 38, 50, 52, 59, 65, 67, 71, 76, 82, 85, 88, 95, 98, 101, 102, 111, 111, 114, 129, 129, 134, 139, 145, 235, 363, 365, 365, 366, 485], "q = (1/2, 1/2, 1/2)": [35, 37, 51, 52, 59, 62, 66, 72, 73, 83, 84, 88, 96, 97, 101, 102, 112, 113, 114, 127, 132, 134, 138, 146, 235, 362, 366, 366, 367, 486], "q = (1, 0, 0) ≡ (0, 1, 0)": [35, 37, 50, 52, 56, 60, 68, 71, 75, 84, 85, 91, 95, 98, 99, 102, 111, 112, 115, 129, 134, 135, 138, 146, 235, 362, 367, 367, 367, 486], "q = (1/2, 1/2, 0)": [35, 37, 51, 51, 57, 63, 70, 74, 74, 82, 87, 90, 94, 99, 100, 102, 111, 112, 113, 128, 131, 134, 140, 146, 235, 362, 365, 366, 367, 484]}, "dispersion_cm-1": {"(ζ, 0, 0)": {"ζ = 0": [0, 0, 0, 40, 54, 54, 75, 78, 79, 81, 81, 94, 97, 97, 105, 107, 114, 114, 117, 126, 126, 131, 146, 156, 245, 356, 360, 360, 363, 484], "ζ = 1/2*": [32, 43, 43, 53, 57, 61, 71, 72, 77, 82, 85, 92, 98, 99, 101, 103, 107, 112, 115, 122, 135, 136, 139, 146, 235, 363, 365, 366, 367, 484], "ζ = 1": [35, 37, 50, 52, 56, 60, 68, 71, 75, 84, 85, 91, 95, 98, 99, 102, 111, 112, 115, 129, 134, 135, 138, 146, 235, 362, 367, 367, 367, 486]}, "(0, ζ, 0)": {"ζ = 0": [0, 0, 0, 40, 54, 54, 75, 78, 79, 81, 81, 92, 96, 100, 105, 107, 113, 114, 117, 126, 126, 132, 146, 156, 245, 355, 360, 360, 364, 484], "ζ = 1/2*": [16, 31, 40, 47, 59, 61, 70, 75, 78, 82, 83, 89, 91, 97, 99, 108, 111, 112, 123, 125, 131, 133, 146, 148, 240, 360, 362, 363, 366, 485], "ζ = 1": [35, 37, 50, 52, 56, 60, 68, 71, 75, 84, 85, 91, 95, 98, 99, 102, 111, 112, 115, 129, 134, 135, 138, 146, 235, 362, 367, 367, 367, 486]}, "(0, 0, ζ)": {"ζ = 0": [0, 0, 0, 40, 54, 54, 75, 75, 80, 81, 81, 93, 94, 97, 105, 107, 113, 114, 114, 117, 126, 126, 146, 160, 246, 355, 356, 360, 360, 484], "ζ = 1/4*": [10, 11, 24, 40, 53, 54, 76, 76, 80, 81, 81, 93, 94, 96, 106, 106, 113, 113, 114, 117, 126, 127, 146, 160, 246, 356, 356, 360, 360, 484], "ζ = 1/2": [16, 17, 34, 40, 52, 53, 75, 77, 80, 80, 80, 93, 94, 97, 105, 107, 111, 112, 115, 117, 125, 127, 146, 161, 246, 356, 356, 360, 360, 483]}}, "density_of_states": {"bin_width_cm-1": 25, "percent_of_modes": [1, 10, 15, 21, 18, 14, 1, 0, 0, 3, 0, 0, 0, 0, 13, 0, 0, 0, 0, 3]}, "mean_frequency_cm-1": 145, "mean_frequency_by_element_cm-1": {"In": 94, "Si": 332, "Te": 99}, "debye_temperature_of_the_mean_frequency_K": 278, "widest_gap_cm-1": 115, "branch_groups": [{"branches": 24, "range_cm-1": [0, 161], "kinetic_energy_percent": {"Te": 72, "In": 25}}, {"branches": 1, "range_cm-1": [234, 246], "kinetic_energy_percent": {"Si": 68, "Te": 29}}, {"branches": 4, "range_cm-1": [355, 368], "kinetic_energy_percent": {"Si": 89, "Te": 11}}, {"branches": 1, "range_cm-1": [483, 486], "kinetic_energy_percent": {"Si": 99}}], "zero_point_energy_meV_per_atom": 26.9, "vibrational_free_energy_meV_per_atom": {"50 K": 26, "100 K": 19, "200 K": -8, "298 K": -46, "600 K": -204, "1000 K": -474}, "vibrational_entropy_J_per_K_mol_atoms": {"50 K": 7.7, "100 K": 18.2, "200 K": 32.2, "298 K": 41.4, "600 K": 58.2, "1000 K": 70.8}, "isochoric_heat_capacity_J_per_K_mol_atoms": {"50 K": 11.8, "100 K": 18.0, "200 K": 22.1, "298 K": 23.5, "600 K": 24.5, "1000 K": 24.8}, "isochoric_specific_heat_at_298_K_J_per_g_K": 0.223, "mean_on_site_force_constant_N_per_m": {"In": 71, "Si": 206, "Te": 97}, "rms_displacement_along_one_axis_at_298_K_Å": {"In": 0.132, "Si": 0.112, "Te": 0.118}, "rms_displacement_along_one_axis_at_0_K_Å": {"In": 0.045, "Si": 0.051, "Te": 0.042}, "rms_displacement_by_axis_at_298_K_Å": {"In": {"a": 0.117, "b": 0.118, "c": 0.155}, "Si": {"a": 0.101, "b": 0.101, "c": 0.129}, "Te": {"a": 0.112, "b": 0.112, "c": 0.128}}}, "ground_state": {"method": "r²SCAN+rVV10", "program": "dft", "energy_above_hull_meV_per_atom": 0, "magnetic_order": "none"}, "notes_on_the_results": {"notes": ["For the interpolation, each force constant, apart from the dipoles' part, which is summed by Ewald's method, is shared among its pair's periodic images, with weights that fall as the seventh power of their distance, and the shares are then adjusted to meet Born and Huang's conditions of rotational invariance and zero stress. That leaves the modes at the superlattice's own wavevectors as they were calculated.", "Calculated apart, the lowest mode is 13 cm⁻¹ at q = (0, 2/5, 0), where the interpolation gives 13.", "The optical frequencies at Γ are without the shift of the longitudinal modes, which takes none above the highest.", "The zone's boundary is listed only where a wave doubles the cell. The softest mode there has 71% of its kinetic energy on Te and 24% on In, and moves the atoms mostly along a.", "The dispersion's lines are in the reciprocal axes of the conventional cell, and run from Γ up to the wave that doubles the primitive cell. A point with * is interpolated, which is least sure for the lowest branches, and can make a real mode imaginary, or an imaginary one real. At ζ = 0 the longitudinal modes have their shift for that direction."]}, "run_times": {"this_property": ["r²SCAN+rVV10 single point, 88 runs: from 15 s (10 atoms, 192 k-points) to 3.3 min (50 atoms, 60 k-points) on 16 vCPUs, summing to 85 min.", "r²SCAN DFPT permittivity and Born charges with their ground state (10 atoms, 80 k-points, 7×7×7 k-mesh for the density and further k-points of its own for the field's response): 2.8 min on 16 vCPUs (AMD EPYC).", "phonopy, phonon spectrum and thermal properties from given force constants (10 atoms): 4 s on 4 vCPUs (Intel Xeon).", "phonopy, phonon spectrum and thermal properties from given force constants (10 atoms): 25 s on 1 vCPU (Intel Xeon).", "phonopy, phonon density of states from given force constants (10 atoms): 9 s on 1 vCPU (Intel Xeon).", "phonopy, phonon dispersion from given force constants (10 atoms): 1 s on 1 vCPU (Intel Xeon).", "Together these used 23 vCPU-hours."]}}